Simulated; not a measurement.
{"formula": "SrZrCu4Al2", "space_group": "P-6m2", "property": "relaxed structure and formation energy", "method": {"name": "r²SCAN", "program": "dft", "known_error": "On alloys and other crystals with few anions or none in our tests, it missed measured formation enthalpies by 0.05 eV per atom and volumes by 1.5% on average. Its competing phases and elements may have used any of our builds. Put on one zero, their energies agreed within 0.13 meV per atom in nine of ten, but about one magnetic run in fifty ended in another state."}, "notes": ["A learned potential took the relaxation's first steps, and DFT finished it. No distortion of lower symmetry was looked for, except any that an order of spins or orbitals brings, so the crystal may be unstable against one.", "The hull is built from a list of measured and predicted phases of these elements, in the same method. Most of those were relaxed by a learned potential and then loosely by DFT, which in a few left the potential's cell as it was.", "In our tests the cohesive energies of 22 transition metals missed by 0.4 eV per atom on average, and a compound carries its elements' errors in proportion.", "The states at the Fermi level are averaged over about 0.1 eV.", "A label such as Cu1 counts that element's sites, in the structure's order.", "Our list of phases has no other structure of this formula, so none was compared.", "r²SCAN can give a metal moments that are too large, or that the real one lacks, and can choose the wrong order."], "caution": "Some of these results are doubtful; see the notes after them.", "structure": {"cell": {"a": 4.274, "c": 9.028}, "sites": [["Sr", "1a", 0, 0, 0], ["Zr", "1d", "1/3", "2/3", 0.5], ["Cu", "2g", 0, 0, 0.348], ["Cu", "2h", "1/3", "2/3", 0.2159], ["Al", "2i", "2/3", "1/3", 0.3055]], "relaxed_in": "r²SCAN", "before_relaxation": {"source": "a calculated one from the Open Quantum Materials Database", "space_group": "P-6m2", "cell": {"a": 4.284, "c": 8.837}, "sites": [["Sr", "1a", 0, 0, 0], ["Zr", "1d", "1/3", "2/3", 0.5], ["Cu", "2g", 0, 0, 0.3476], ["Cu", "2h", "1/3", "2/3", 0.2025], ["Al", "2i", "2/3", "1/3", 0.3028]]}}, "values": {"formation_energy_eV_per_atom": -0.256, "energy_above_hull_meV_per_atom": 79, "cohesive_energy_eV_per_atom": 4.04, "band_gap_eV": 0.0, "states_at_fermi_level_per_eV_per_atom": 0.37, "unenhanced_sommerfeld_coefficient_mJ_per_K2_per_mol_of_atoms": 0.86, "density_g_per_cm3": 5.66, "volume_Å3_per_atom": 17.86, "magnetic_order": "ferromagnetic", "kind_of_order_is_decided_in_this_method": false, "net_moment_μB_per_formula_unit": 0.49, "dimensions_of_bonding": 3, "is_polar": false, "nearest_neighbours_Å": {"Cu–Al": 2.5, "Zr–Cu": 2.57, "Sr–Cu": 3.14}, "neighbours": {"Sr": "8 Cu at 3.14 Å", "Zr": "8 Cu (2 at 2.57 and 6 at 2.82 Å) and 6 Al at 3.03 Å", "Cu1": "3 Al at 2.50 Å, 4 Cu at 2.74 Å, 3 Zr at 2.82 Å and 1 Sr at 3.14 Å", "Cu2": "1 Zr at 2.57 Å, 3 Al at 2.60 Å, 3 Cu at 2.74 Å and 3 Sr at 3.14 Å", "Al": "6 Cu (3 at 2.50 and 3 at 2.60 Å) and 3 Zr at 3.03 Å"}, "shortest_distances_of_other_pairs_Å": {"Al–Al": 3.51, "Sr–Al": 3.7}, "lowest_mixture_of_other_formulas": [{"formula": "Zr6Cu16Al7", "space_group": "Fm-3m", "share_of_atoms": 0.533, "formation_energy_eV_per_atom": -0.39, "structure_is_from": "the Materials Project"}, {"formula": "SrCu2Al", "space_group": "R-3m", "share_of_atoms": 0.397, "formation_energy_eV_per_atom": -0.258, "structure_is_by_analogy": true}, {"formula": "Zr2CuAl3", "space_group": "R-3m", "share_of_atoms": 0.044, "formation_energy_eV_per_atom": -0.569, "structure_is_by_analogy": true}, {"formula": "Sr", "share_of_atoms": 0.026}], "energy_above_that_mixture_meV_per_atom": 79}, "notes_on_the_results": {"notes": ["The formation energy is relative to fcc Sr (ferromagnetic in r²SCAN, unlike the real metal; the moments lower that metal by about 8 meV per Sr atom), ω-Zr (lower in r²SCAN than its usual form), fcc Cu and fcc Al.", "The magnetic order is undecided, since no order with opposed spins was tried."]}, "run_times": {"relaxation_and_ground_state": ["The learned potential PET-MAD, first guess at the structure, which DFT may not use (8 atoms): 19 s on 4 vCPUs (Intel Xeon).", "r²SCAN single point, 6 runs (8 atoms): from 8 s (256 k-points, light settings) to 38 s (864 k-points, spin-polarised) on 4 vCPUs, summing to 1.7 min.", "r²SCAN relaxation, 2 runs (8 atoms): 10 s (864 k-points, 4 steps) and 14 s (324 k-points, spin-polarised, 6 steps) on 16 vCPUs (AMD EPYC).", "r²SCAN single point with band energies (8 atoms, 864 k-points, bands at 147 k-points, spin-polarised): 26 s on 16 vCPUs (AMD EPYC).", "Together these used 21 vCPU-minutes."]}}